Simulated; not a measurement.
{"formula": "AgHg2BS4", "space_group": "Pmn2_1", "property": "self-trapping of a carrier as a small polaron", "of": {"carrier": "hole"}, "method": {"name": "r²SCAN supercell at one k-point, searched from several distortions in PBEsol, with the carrier's self-interaction avoided by taking its energy from an orbital of the distorted, neutral cell and its forces from a run with a twentieth of it", "program": "VASP 6.6.1, with our DFT code for the permittivities", "known_error": "In 34 cases in oxides and halides, of which only three were free holes, it agreed with measurement on whether a carrier traps itself."}, "notes": ["A starting distortion around a single atom was calculated for S, and for no other element.", "Only a few of the crystal's bonds and sites were distorted, so a trap elsewhere isn't ruled out.", "The values leave out spin–orbit coupling.", "The remaining notes are on the crystal's structure and ground state.", "r²SCAN puts Cu's and Ag's filled d levels too high, so such a compound's gap is typically 0.6 to 1.1 eV too narrow, and can close."], "structure": {"cell": {"a": 7.796, "b": 6.621, "c": 6.456}, "sites": [["Ag", "2a", 0, 0.148, 0], ["Hg", "4b", 0.2432, 0.2992, 0.4694], ["B", "2a", 0, 0.8108, 0.4944], ["S", "2a", 0, 0.0816, 0.6084], ["S", "2a", 0, 0.8099, 0.1947], ["S", "4b", 0.2088, 0.6784, 0.5848]], "relaxed_in": "r²SCAN", "starting_structure": "a calculated one from the Alexandria database"}, "values": {"trapping_energy_eV": 0.0}, "ground_state": {"method": "r²SCAN", "program": "our DFT code", "energy_above_hull_meV_per_atom": 29, "magnetic_order": "none"}, "notes_on_the_results": {"notes": ["The supercell has 64 atoms, and its images lie 12.1 Å apart. In that cell, at one mean-value k-point, away from Γ, VASP relaxed five starting distortions with PBEsol, in which none bound the hole, and then the likeliest of them with r²SCAN. In r²SCAN, at that k-point, the undistorted cell's highest filled orbital is 62% on S, 26% on Ag and 9% on Hg, counting only what lies within spheres about the atoms.", "No self-trapped hole was found. From the likeliest starting structure it spread too far to count as localised in both functionals, even when the forces that it exerts on the atoms were artificially increased. So the trapping energy is given as 0. A large polaron, wider than the cell, isn't ruled out."]}, "run_times": {"this_property": ["Our DFT code, r²SCAN single point (16 atoms, 36 k-points): 16 s on 4 vCPUs (Intel Xeon 6975P-C).", "Our DFT code, r²SCAN DFPT Γ-point phonons, permittivity and Born charges with their ground state (16 atoms, 72 k-points, 294-point k-mesh for the density and further k-points of its own for the field's response): 2.9 min on 16 vCPUs (AMD EPYC).", "Our DFT code, r²SCAN DFPT Γ-point phonons with their ground state (16 atoms, 256 k-points): 3.3 min on 16 vCPUs (AMD EPYC).", "pydefect, finite-size charge corrections: 3 s on 4 vCPUs (AMD EPYC)."]}}